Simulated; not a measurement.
{"formula": "Na2ScInO4", "space_group": "P2/m", "property": "band gap", "method": {"name": "HSE06, without phonons or spin–orbit coupling, but for the values that name the coupling", "program": "dft", "known_error": "In our tests on crystals other than halides to which it gave 4 to 6 eV, HSE06 missed 14 measured band gaps by 0.4 eV on average, nearly always too narrow, and 28 edges of absorption by as much, either way."}, "notes": ["Coordinates of k are in the reciprocal axes of the conventional cell."], "values": {"band_gap_eV": 4.5, "gap_type": "indirect", "valence_top_at": "zone-boundary point k = (0.5, 0, 0)", "conduction_bottom_at": "Γ", "least_direct_gap_eV": 4.64, "least_direct_gap_at": "Γ", "band_gap_with_spin_orbit_eV": 4.5}, "structure": {"cell": {"a": 5.537, "b": 3.196, "c": 5.748, "beta": 108.99}, "sites": [["Na", "1a", 0, 0, 0], ["Na", "1e", 0.5, 0.5, 0], ["Sc", "1f", 0, 0.5, 0.5], ["In", "1g", 0.5, 0, 0.5], ["O", "2m", 0.227, 0, 0.7083], ["O", "2n", 0.2565, 0.5, 0.2878]], "relaxed_in": "r²SCAN", "starting_structure": "a calculated one from the Alexandria database"}, "ground_state": {"method": "r²SCAN", "program": "dft", "energy_above_hull_meV_per_atom": 22, "band_gap_eV": 3.59, "magnetic_order": "none"}, "notes_on_the_results": {"notes": ["Spin–orbit coupling doesn't change the gap in r²SCAN on this structure, and so is taken not to change HSE06's."]}, "run_times": {"this_property": ["HSE06 single point with band energies (8 atoms, 54 k-points, bands at 7 k-points): 7 s on 16 vCPUs (AMD EPYC).", "r²SCAN+SOC single point with band energies (8 atoms, 96 k-points, with a search for the band edges over many further k-points): 10 s on 16 vCPUs (Intel Xeon).", "Together these used 4.5 vCPU-minutes.", "Of these, the runs added for a study of the band edges with spin–orbit coupling (methods run: r²SCAN+SOC) used 2.7 vCPU-minutes.", "A calculation may also rest on runs that weren't added for it."]}}